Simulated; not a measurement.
{"material": "amorphous In₇₆Sn₂₄ oxide", "family": "amorphous oxide semiconductors", "design": {"base": "In", "second": "Sn", "second_percent": 24, "third": null, "third_percent": 0, "fourth": null, "fourth_percent": 0}, "nominal_atomic_percent": {"In": 29.01, "O": 61.83, "Sn": 9.16}, "method": "The learned potential PET-MAD-S 1.6 cooled 6 melts of about 99 atoms (starting temperature 3400 to 4100 K) at 75 to 260 K/ps, with its pressure corrected to DFT's, to 45% of their starting temperature, and then to 300 K in a few ps. r²SCAN+rVV10 then relaxed each glass's atoms and volume at 0 K. Springs kept the hot anions from pairing. So fast a quench leaves more disorder than a real glass has, and the composition may really crystallise or unmix. VASP then calculated the cells in r²SCAN+rVV10 at one k-point, without spin. A cell counts as relaxed if no force is over 0.15 eV/Å. A learned potential proposes how the ions follow a strain or a field, and directions in which it slides are pinned. That can leave one cell's modulus a fifth too high. The moduli are Voigt's averages, an upper bound. Neighbours are counted within 1.32 times the cation's usual distance to its three nearest anions, and their means are over the cations. The mean bond length averages each kind of bond's median. The formation energy is from the elements' crystals and molecules, whose runs had their own cutoff and k-meshes, with no correction. The electrons' responses are plain r²SCAN's. ε∞ is from our DFT code, by perturbation theory on a 3×3×3 mesh, with the cells as VASP had relaxed them. The ions' part of κ is VASP's, with Born charges from a finite field at one k-point. The spectrum is VASP's, of independent electrons on a 3×3×3 mesh, with the empty bands raised by HSE06's shift. Tauc's line is fitted where α is 30,000 to 200,000 per cm, and no gap is given where it ends well below the cells' lowest transitions. The index is at 633 nm, from our DFT code's ε∞, with that spectrum's dispersion.", "check_against_measurements": {"summary": "Against measurements on dense films and bulk glasses of oxides and oxynitrides, this method's mean error, and its root-mean-square error in a change, were: density 1% low and 5% (45 cases); Young's modulus 18% low and 21% (29 cases); index 1% high and 3% (34 cases); dielectric constant κ 3% low and 37% (76 cases); Tauc gap 13% low and 23% (31 cases, and 1 with no value). Over amorphous materials of all sorts, they were 1% high and 2% for 50 bond lengths, and 1% high and 13% for 53 coordination numbers. No formation energy or thermal conductivity was compared. Those cases had ε∞ from VASP's finite field at one k-point, so the index and κ with our DFT code's ε∞ haven't been compared with measurements.", "properties": {"density": {"bar": "met", "least_change_taken_as_resolved": "12%"}, "Young's modulus": {"bar": "missed, with an error in a change of 21% (23% among films), against a bar of 11% and 64% for predicting no change", "least_change_taken_as_resolved": "26%"}, "refractive index": {"bar": "missed, with an error in a change of 4.1% among films, against a bar of 3.5% and 19% for predicting no change", "least_change_taken_as_resolved": "7%"}, "dielectric constant κ": {"bar": "missed, with an error in a change of 37% (45% among films), against a bar of 15% and 90% for predicting no change", "least_change_taken_as_resolved": "57%"}, "mean bond length": {"bar": "missed, with an error in a change of 2.7% among films, against a bar of 2% and 22% for predicting no change", "least_change_taken_as_resolved": "4%"}, "mean coordination number": {"bar": "missed, with an error in a change of 13% (15% among films), against a bar of 10% and 69% for predicting no change", "least_change_taken_as_resolved": "17%"}}}, "density_g_per_cm3": {"mean": 6.779, "standard_error": 0.042, "cells": 6}, "youngs_modulus_gpa": {"mean": 106.12, "standard_error": 4.578, "cells": 6}, "refractive_index": {"mean": 2.196, "standard_error": 0.003, "cells": 4}, "static_dielectric_constant": {"mean": 16.22, "standard_error": 0.172, "cells": 4}, "mean_coordination": {"mean": 5.659, "standard_error": 0.035, "cells": 6}, "mean_bond_length_angstrom": {"mean": 2.135, "standard_error": 0.002, "cells": 6}, "formation_energy_ev_per_atom": {"mean": -1.774, "standard_error": 0.011, "cells": 6}, "reuss_lower_bound_on_youngs_modulus_gpa": 96.251, "neighbours": {"In": {"O": {"number": 5.657, "median_distance_angstrom": 2.16}}, "O": {"In": {"number": 2.658, "median_distance_angstrom": 2.16}, "Sn": {"number": 0.836, "median_distance_angstrom": 2.057}}, "Sn": {"O": {"number": 5.667, "median_distance_angstrom": 2.057}}}, "notes_on_the_results": {"remarks": ["2 of the 6 melts showed Bragg peaks at first, and ended amorphous only when cooled again, faster.", "HSE06's highest filled and lowest empty levels at Γ, which may be a defect's, lie 2.04, 2.08, 2.06, 2.12 eV apart in the cells. It puts the six levels on each side of the gap 1.07 eV further apart, on average, than r²SCAN does.", "No Tauc gap is given, since the fitted line ends below the cells' lowest transitions.", "The cells' own indices are 2.195, 2.190, 2.205, 2.196, and those cells' mean density is 6.774 g/cm³."]}, "run_times": ["melt and quench on the learned potential PET-MAD-S 1.6, 2 runs (102 atoms): 2,707 to 4,583 s each on 16 vCPUs (Intel Xeon).", "r²SCAN response to a field in our DFT code, 4 runs (97 to 102 atoms): 30 to 34 s each on one H100."]}